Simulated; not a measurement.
{"what": "Modifying a surface, as before an etch: O replaced by 2 F, on bare amorphous HfO₂", "coverage": "9 exchanges in the cell, which is 7.5 per nm²", "series": "The coverage changes, through 1, 3, 6, 9 and 12 in the cell.", "method": "Plane-wave PAW DFT in our DFT code, with a smooth cutoff centred on 570 eV, a Γ-centred 2×2 mesh, a dipole correction, and Gaussian smearing of 0.02 eV, extrapolated to zero. Slabs and gases were relaxed in r²SCAN+rVV10. RPBE, rev-vdW-DF2 and HSE06 are single points on the r²SCAN+rVV10 structures and lattice, and of those only rev-vdW-DF2 has dispersion. The cell keeps the untreated lattice, so a modified layer can be strained. Energies have no zero-point, thermal or spin–orbit terms, and none is a barrier. Each slab's energy had a search for lower electronic states, spin-polarised ones included (a lighter one in HSE06). Each gas is the lowest of a few shapes, in each functional's own lowest spin, which needn't be the measured ground state.", "starting_surface": "Hf₂₈H₆O₅₉, over 119.5 Å². The slab was cut from a glass that the learned potential PET-MAD-S 1.6 quenched from the melt, and that r²SCAN+rVV10 relaxed to zero stress. Its lower part is held, and carries three split water molecules. That potential placed the water, and annealed the slab, and r²SCAN+rVV10 then chose among several forms. This is one patch of 1.2 nm² of one glass, whose sites differ from each other and from other patches'.", "search": "Basin hopping with short anneals, on the learned potentials PET-MAD-XS and PET-MAD-S (1.6), which have no spin, tried 16,207 structures, with the added atoms on the surface, in its bonds and beneath it. From the lowest, 200 more were tried on another learned potential. The lowest structures with other added elements were also tried here, first on a learned potential. The surface's own atoms could move, but none was added or lost beyond the exchange, which fixes only the net composition. A structure didn't count if a molecule had come off, if two like added atoms had bonded, if one lay among the held atoms, or if it stood over 6 Å above the starting top. DFT calculated 18 of them and relaxed 10, with PET-MAD-S choosing the optimiser's steps. The lowest in this cell needn't be the real surface's form, nor one that it can reach.", "known_errors": "This surface's values haven't been checked against measurements. On elemental metals, r²SCAN+rVV10 overbound 14 measured adatoms by a mean 12% of their bonds (0.41 eV), and RPBE erred by 5%. Against nine measured enthalpies of reactions among main-group gases, the bare electronic energies were off by a mean 2% (0.16 eV) in r²SCAN+rVV10, 8% in RPBE, 5% in rev-vdW-DF2 and 2% in HSE06. Against four of tungsten's fluorides, which also lack spin–orbit coupling, r²SCAN+rVV10 overbound by a mean 7% (0.9 eV). Removal energies haven't been checked against measurements, and aren't etch rates. They can jump by several eV between coverages, with how well the hole heals. Of about 1,600 whose remaining atoms another calculation also reached, a fifth were over 10% lower with the rest in its lowest known form. RPBE's removal energies can be far below the others'. In one test each on Si, TiN and HfO₂, relaxing the slabs in RPBE at its own volume raised them by 1, 5 and 19% (up to 0.65 eV), which closed under a fifth of that difference. A second search, twice as hard and from another seed, ended over 0.05 eV a cell above or below the first in 3 of 78 plain overlayers, and in 33 of 76 rebuilt layers. Those 33 differed by a median 3% of the mean reaction energy (0.04 eV), and four by over 10%. On the same structures and one k-point, VASP differed from our DFT code by a mean 0.7% in both 173 reaction energies (0.01 eV) and 100 removal energies (0.03 eV). Lower structures can still have been missed. A rebuilt layer's shift of levels depends on the structure that its search ended in, which all the methods share. In 76 such layers a second search moved it by a mean 22% (0.24 eV) in r²SCAN+rVV10, and by up to 2 eV, with a change of sign. It moved 78 plain overlayers' shifts by a mean 4%, and seven of those by 0.05 to 0.5 eV.", "doubts": ["Some of these results are doubtful; see the notes after them."], "lowest_structure_in_r²SCAN+rVV10": "Back bonds broken in the cell, besides those of the atoms that were exchanged: 1. Added atoms that lie beneath a neighbour: 5. Atoms other than H, N, O, S and halogens that lie over 1.2 Å from the starting places that they best match: 1 Hf (up to 1.5 Å).", "reaction_energies_eV (negative is downhill)": [{"reaction": "O(surface) + 2 HF(g) → 2 F(surface) + H₂O(g)", "mean_from_the_starting_surface": {"r²SCAN+rVV10": -1.96, "RPBE": -1.42, "rev-vdW-DF2": -1.7, "HSE06": -1.69}, "methods_on_its_sign": "they agree", "mean_from_6_to_9_in_the_cell": {"r²SCAN+rVV10": -1.54, "RPBE": -0.98, "rev-vdW-DF2": -1.26, "HSE06": -1.25}}, {"reaction": "O(surface) + F₂(g) → 2 F(surface) + 1/2 O₂(g)", "mean_from_the_starting_surface": {"r²SCAN+rVV10": -5.1, "RPBE": -4.46, "rev-vdW-DF2": -4.69, "HSE06": -4.89}, "methods_on_its_sign": "they agree"}], "taking_off_an_atom": {"about": "The energy to take one atom of the surface into the gas, alone or with ligands from within 5 Å. PET-MAD-S ranked up to 12 unlike atoms that have enough within that reach, mostly with only their own and the nearest others, and DFT relaxed what the easiest of those left behind. That had no further search, so each value is an upper bound on its reaction's energy in this cell. A lone atom was taken from a modified site. Bonds and moves are net changes, since a like atom can drop into the hole. Only these products were tried.", "from_this_surface": [{"leaves_as": "HfF₄(g)", "its_unpaired_electrons_in_r²SCAN+rVV10": 0, "energy_eV": {"r²SCAN+rVV10": 3.69, "RPBE": 0.57, "rev-vdW-DF2": 2.68, "HSE06": 2.28}, "methods_on_the_sign": "they agree", "bonds_cut": {"Hf–F": 7}, "net_bonds_gained_by_the_rest": {"Hf–F": -1}, "its_ligands": "It had 4 of its 4 ligands, but by the net change it left 1 of those behind, and took 1 from other atoms.", "atoms_tried": 11, "largest_move_of_the_rest_Å": 1.43}]}, "the_modified_layer": {"about": "All in r²SCAN+rVV10, as means over each group. For the surface's own atoms, two numbers are the values before and after the modification. Bonds are judged by distance. A back bond joins two of the starting surface's atoms, other than H and terminal groups, and counts as broken once it's 25% longer or another atom has gone into it. ICOHP (more negative for a stronger covalent bond, and not a bond energy) and the bond order ICOBI come from our DFT code's own, still provisional projection, and compare only between bonds of the same elements. Bader's charges are left out where their basins are in doubt. Löwdin's depend on the projection, and show only trends.", "added_atoms": [{"atoms": "8 F, bonded to 2 Hf", "height_over_those_Å": 0.58, "Bader_charge_e": -0.75, "Löwdin_charge_e": -0.43, "F–Hf": {"length_Å": 2.093, "range_Å": [2.04, 2.17], "ICOHP_eV": -4.24, "ICOBI": 0.43}}, {"atoms": "5 F, bonded to 1 Hf", "height_over_those_Å": 1.62, "Bader_charge_e": -0.68, "Löwdin_charge_e": -0.41, "F–Hf": {"length_Å": 1.892, "range_Å": [1.86, 1.92], "ICOHP_eV": -7.39, "ICOBI": 0.88}}, {"atoms": "3 F, bonded to 3 Hf, with at least one of those over 0.6 Å above it", "height_over_those_Å": 0.07, "Bader_charge_e": -0.8, "Löwdin_charge_e": -0.47, "F–Hf": {"length_Å": 2.292, "range_Å": [2.17, 2.63], "ICOHP_eV": -2.62, "ICOBI": 0.26}}, {"atoms": "2 F, bonded to 2 Hf, with at least one of those over 0.6 Å above it", "height_over_those_Å": -0.11, "Bader_charge_e": -0.77, "Löwdin_charge_e": -0.46, "F–Hf": {"length_Å": 2.125, "range_Å": [2.06, 2.17], "ICOHP_eV": -3.94, "ICOBI": 0.4}}], "lowest_and_highest_added_atom_over_the_starting_top_Å": [-4.22, 1.5], "mean_distance_to_the_nearest_like_added_atom_Å": {"F": 2.51}, "the_surface's_atoms": [{"atoms": "3 Hf, bonded to 1 F of the added atoms", "rise_Å": -0.05, "Bader_charge_e": [2.7, 2.72], "change_of_Löwdin_charge_e": 0.03, "back_bonds_an_atom": {"before": 6.7, "kept": 5.7, "lost_in_the_exchange": 1.0}, "kept_back_bonds": {"to": "O", "length_Å": [2.145, 2.118], "ICOHP_eV": [-4.48, -4.84], "ICOBI": [0.536, 0.587]}}, {"atoms": "2 Hf, bonded to 2 F of the added atoms", "rise_Å": -0.07, "Bader_charge_e": [2.69, 2.75], "change_of_Löwdin_charge_e": 0.03, "back_bonds_an_atom": {"before": 6.0, "kept": 4.5, "lost_in_the_exchange": 1.5}, "kept_back_bonds": {"to": "O", "length_Å": [2.186, 2.095], "ICOHP_eV": [-4.27, -5.01], "ICOBI": [0.545, 0.619]}}, {"atoms": "3 Hf, bonded to 3 F of the added atoms", "rise_Å": 0.13, "Bader_charge_e": [2.65, 2.77], "change_of_Löwdin_charge_e": 0.12, "back_bonds_an_atom": {"before": 5.3, "kept": 4.0, "lost_in_the_exchange": 1.3}, "kept_back_bonds": {"to": "O", "length_Å": [2.078, 2.125], "ICOHP_eV": [-5.1, -4.69], "ICOBI": [0.629, 0.579]}}, {"atoms": "1 Hf, bonded to 5 F of the added atoms", "rise_Å": 0.87, "Bader_charge_e": [2.65, 2.85], "change_of_Löwdin_charge_e": 0.19, "back_bonds_an_atom": {"before": 6.0, "kept": 2.0, "lost_in_the_exchange": 4.0}, "kept_back_bonds": {"to": "O", "length_Å": [2.131, 2.139], "ICOHP_eV": [-4.43, -4.55], "ICOBI": [0.544, 0.554]}}, {"atoms": "1 Hf, bonded to 6 F of the added atoms", "rise_Å": 0.1, "Bader_charge_e": [2.66, 2.89], "change_of_Löwdin_charge_e": 0.28, "back_bonds_an_atom": {"before": 5.0, "kept": 1.0, "lost_in_the_exchange": 4.0}, "kept_back_bonds": {"to": "O", "length_Å": [2.031, 2.114], "ICOHP_eV": [-5.23, -4.55], "ICOBI": [0.631, 0.523]}}, {"atoms": "1 Hf, bonded to 7 F of the added atoms", "rise_Å": 1.02, "Bader_charge_e": [2.67, 2.89], "change_of_Löwdin_charge_e": 0.36, "back_bonds_an_atom": {"before": 6.0, "kept": 0.0, "broken": 1.0, "lost_in_the_exchange": 5.0}}], "broken_back_bonds_in_the_cell": 1}, "levels_eV": {"about": "The edges are the highest filled and lowest empty levels on the mesh, from the vacuum over the top face. The whole slab's are often states of its untreated back, so the upper half's take only levels with a third or more of their weight above about the starting slab's middle, and can jump by 1 eV or more as a level crosses that share. They are a thin slab's, which may be surface states, and aren't the bulk's ionisation energy or electron affinity.", "edges": {"r²SCAN+rVV10": {"before": {"whole_slab": [-7.07, -2.8], "upper_half": [-7.07, -2.8]}, "after": {"whole_slab": [-8.88, -4.28], "upper_half": [-8.88, -4.28]}}, "HSE06": {"before": {"whole_slab": [-7.76, -2.43], "upper_half": [-7.76, -2.43]}, "after": {"whole_slab": [-9.69, -3.95], "upper_half": [-9.7, -3.95]}}}, "rise_of_the_vacuum_level_over_the_held_atoms'_potential": {"r²SCAN+rVV10": 1.62, "RPBE": 1.57, "rev-vdW-DF2": 1.52, "HSE06": 1.74}}, "other_structures": {"others_that_r²SCAN+rVV10_relaxed_to_within_0.01_to_0.2_eV_a_cell": 1}, "structure": {"about": "Relaxed in r²SCAN+rVV10, in Cartesian Å, and without its 24 deepest atoms.", "cell": [[11.045, 0.0, 0.0], [-0.301, 10.819, 0.0], [0.0, 0.0, 31.0]], "added": ["F 4.91 5.50 14.64", "F 5.20 0.85 14.26", "F 2.85 4.22 13.20", "F 7.51 7.42 13.17", "F 3.15 6.76 13.02", "F 0.21 2.52 13.00", "F 8.03 1.01 13.00", "F 2.95 1.81 12.87", "F 5.01 3.18 12.57", "F 6.67 4.99 12.56", "F 3.17 10.21 12.54", "F 5.85 10.30 12.18", "F 5.39 6.84 11.77", "F 1.46 1.02 11.15", "F 6.41 1.80 11.08", "F 3.47 5.37 10.95", "F 3.17 2.92 10.50", "F 2.05 4.45 8.92"], "others": ["Hf 4.65 5.23 12.82", "Hf 4.83 1.08 12.43", "Hf 1.63 3.14 11.92", "O 0.94 5.08 11.82", "O 0.97 8.56 11.82", "O 9.58 6.77 11.52", "Hf 7.52 6.59 11.45", "Hf 1.91 6.88 11.42", "Hf 7.98 0.06 11.34", "O 9.69 10.49 11.30", "O 7.98 8.71 10.86", "O 8.39 4.65 10.73", "Hf 10.16 8.56 10.71", "Hf 2.34 9.98 10.65", "Hf 10.34 5.10 10.58", "O 4.27 0.43 10.50", "O 0.16 3.13 10.27", "O 8.79 1.72 10.25", "O 3.05 8.09 10.24", "Hf 10.70 1.07 9.95", "O 0.47 6.82 9.87", "O 5.72 4.16 9.73", "O 0.48 9.92 9.71", "Hf 7.46 3.20 9.58", "O 6.68 10.45 9.56", "O 6.84 6.82 9.45", "Hf 4.03 3.96 8.80", "Hf 7.35 8.68 8.80", "O 9.43 8.12 8.76", "Hf 5.22 0.31 8.69", "O 10.30 5.00 8.60", "O 2.83 10.13 8.54", "O 1.05 1.53 8.40", "O 4.22 6.12 8.35", "O 10.02 0.20 8.22", "O 6.85 1.81 8.20", "Hf 3.39 7.98 8.18", "O 5.19 9.05 8.17", "O 4.28 2.08 8.06", "O 7.73 4.50 7.96", "Hf 0.52 3.44 7.92", "Hf -0.15 6.86 7.83", "Hf 0.73 10.25 7.70", "Hf 6.21 5.76 7.69", "O 1.47 8.17 7.66", "O 9.74 2.81 7.22", "O 6.89 7.56 6.97", "O 5.05 4.19 6.95", "O 0.98 5.39 6.87", "O 7.66 9.83 6.84", "Hf 8.80 1.01 6.78", "O 5.56 0.26 6.57", "O 10.53 9.07 6.43", "O 9.40 6.45 6.39", "Hf 5.62 2.35 6.36", "O 1.55 3.06 6.13", "O 3.96 7.95 6.12", "Hf 8.72 4.31 6.11", "Hf 5.62 9.17 6.04", "O 1.72 0.12 5.93"]}, "notes_on_the_results": {"doubts": ["An added atom is bonded to a held one, so the slab is thin for this layer."]}, "run_times": ["r²SCAN+rVV10 relaxation of the starting surface in our DFT code, with other functionals' single points (93 atoms): 1,091 s on 16 vCPUs (AMD EPYC).", "r²SCAN+rVV10 relaxations of a gas in our DFT code, with other functionals' single points, 5 runs (2 to 5 atoms): 143 to 1,851 s each on 8 vCPUs (AMD EPYC).", "relaxations with the treatment undone, on the learned potential PET-MAD-S (1.6): 214 s on 16 vCPUs (Intel Xeon).", "HSE06 single points in our DFT code, from r²SCAN+rVV10's states (93 atoms): 49 s on one H200.", "basin hopping on the learned potentials PET-MAD-XS and PET-MAD-S (1.6), 2 runs (102 atoms): 2,404 to 3,177 s each on 16 vCPUs (AMD EPYC, Intel Xeon).", "random changes to structures, with no calculation: 7 s on 4 vCPUs (Intel Xeon).", "relaxations with a learned potential, and not DFT, 2 runs (102 atoms): 3 to 16 s each on one shared H100.", "r²SCAN+rVV10 relaxations of a coverage's candidates in our DFT code, with other functionals' single points (102 atoms): 2,819 s on 16 vCPUs (AMD EPYC).", "r²SCAN+rVV10 relaxations of the surfaces that products leave behind, in our DFT code, with other functionals' single points (97 atoms): 2,322 s on 16 vCPUs (Intel Xeon).", "HSE06 single points in our DFT code, from r²SCAN+rVV10's states (102 atoms): 4,130 s on 32 vCPUs (AMD EPYC)."]}